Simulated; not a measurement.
{"formula": "C4H10N4Na2O7", "space_group": "P-1", "property": "band gap under pressure", "method": {"name": "r²SCAN+rVV10, from cells of slightly less and more volume with the shape and atoms relaxed, at 0 K", "program": "dft", "known_error": "In our tests of r²SCAN on nine mostly stiff crystals without moments, the gap's dE/d ln V was on average 1.0 eV from the measured one and its dE/dP 7 meV per GPa, though a soft crystal's error per GPa can be many times that."}, "notes": ["Its molecules, chains or layers are only weakly bound to one another, so the modulus, and any slope per GPa, is rough.", "The remaining notes are on the crystal's structure and ground state.", "The gap in r²SCAN+rVV10 is typically 20 to 30% too narrow, by our tests."], "caution": "Some of these results are doubtful; see the notes after them.", "values": {"gap_slope_with_pressure_meV_per_GPa": 27.9, "gap_slope_with_log_volume_eV": -0.62, "least_direct_gap_slope_with_log_volume_eV": -0.63, "hydrostatic_bulk_modulus_GPa": 22.3}, "structure": {"cell": {"a": 6.521, "b": 8.377, "c": 9.575, "alpha": 93.59, "beta": 103.93, "gamma": 96.55}, "sites": [["Na", "2i", 0.1017, 0.363, 0.4069], ["Na", "2i", 0.2846, 0.0249, 0.596], ["C", "2i", -0.0127, 0.769, 0.0252], ["C", "2i", 0.19, 0.7713, 0.1435], ["C", "2i", 0.39, 0.8139, 0.0846], ["C", "2i", 0.3849, 0.7306, 0.9412], ["O", "2i", 0.02, 0.5402, 0.2244], ["O", "2i", 0.0722, 0.0791, 0.3665], ["O", "2i", 0.2143, 0.2876, 0.6422], ["O", "2i", 0.2371, 0.6356, 0.5532], ["O", "2i", 0.3408, 0.8749, 0.3903], ["O", "2i", 0.3738, 0.4238, 0.2871], ["O", "2i", 0.4692, 0.0811, 0.8514], ["N", "2i", 0.0628, 0.9875, 0.2526], ["N", "2i", 0.1923, 0.6109, 0.1986], ["N", "2i", 0.1993, 0.8857, 0.27], ["N", "2i", 0.3747, 0.5567, 0.2298], ["H", "2i", 0.0253, 0.3341, 0.053], ["H", "2i", -0.0082, 0.878, 0.9693], ["H", "2i", 0.1495, 0.2408, 0.9284], ["H", "2i", 0.1214, 0.3408, 0.692], ["H", "2i", 0.2789, 0.712, 0.4883], ["H", "2i", 0.2774, 0.787, 0.8584], ["H", "2i", 0.3577, 0.3325, 0.6975], ["H", "2i", 0.3714, 0.6137, 0.6167], ["H", "2i", 0.3211, 0.6031, 0.9311], ["H", "2i", 0.458, 0.2531, 0.0797]], "relaxed_in": "r²SCAN+rVV10", "starting_structure": "a measured one from the Crystallography Open Database"}, "ground_state": {"method": "r²SCAN+rVV10", "program": "dft", "energy_above_hull_meV_per_atom": 426, "band_gap_eV": 3.26, "magnetic_order": "none"}, "notes_on_the_results": {"notes": ["With 2% less and more volume (steps of 0.02 in ln V), and the shape and atoms relaxed, the pressure changes by +0.48 and −0.41 GPa, which is a bulk modulus of 22.3 GPa. Each 1% of volume changes a by 0.33%, b by 0.34% and c by 0.30%, and the angles too.", "The r²SCAN+rVV10 gap changes by +10 meV when squeezed and by −15 meV when stretched, so dE/d ln V is −0.62 eV and dE/dP is 27.9 meV per GPa.", "The least direct gap changes by +10 meV when squeezed and by −15 meV when stretched, so its dE/d ln V is −0.63 eV and its dE/dP is 28.3 meV per GPa.", "A slope of under 1 eV in the volume is within the method's error, so even its sign is unsure.", "The remaining notes are on the crystal's structure and ground state.", "The crystal's relaxation moved far from the starting structure.", "Its volume ends 6% smaller than in the measured structure from which it began. The calculation leaves out thermal and zero-point expansion."]}, "run_times": {"this_property": ["r²SCAN+rVV10 relaxation in a fixed cell, 11 runs (54 atoms, 90 k-points): from 32 s (1 step) to 2.2 min (12 steps) on 16 vCPUs (AMD EPYC), summing to 17 min.", "r²SCAN+rVV10 single point with band energies, 3 runs (54 atoms, 24 k-points, bands at 80 k-points): 22 to 27 s each on 16 vCPUs (AMD EPYC), summing to 75 s.", "Together these used 4.9 vCPU-hours."]}}